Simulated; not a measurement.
{"material": "amorphous AlN", "defect": "interstitial F", "method": "These results are calculated by density functional theory, in the hybrid HSE06 unless a key names another functional. The film is modelled by 6 periodic cells, with no surface, which were chosen from 12 for a low energy and a wide gap. First the learned potential PET-MAD-S 1.6 quenched them from the melt at about 100 K/ps, with springs to keep hot anions from pairing. r²SCAN then aged each by keeping whichever of over 100 local disturbances lowered it, and r²SCAN+rVV10 relaxed it to zero stress. Plain r²SCAN then relaxed its atoms once more. Each site is a random hollow of a cell. The film only relaxes about the defect, and isn't melted or annealed with it, so an impurity that was there during growth may be bonded otherwise. The search can move the defect by a bond or more, and to another place at each charge. Our plane-wave PAW DFT code relaxed each charge at fixed volume and spin, first in r²SCAN (500 eV) from distorted starts and from the neighbouring charges' structures, and then in HSE06 (450 eV) from the best of those, at the k-point (¼, ¼, ¼), with Γ too for the band edges. Spin–orbit coupling and zero-point motion are left out. Charged cells have Kumagai and Oba's correction, and vertical levels that of Gake et al., both in our own code, with the film's dielectric constants from perturbation theory in r²SCAN, at Γ in one to three of its cells.", "known_error": "In our tests, mostly on vacancies, H and main-group guests in oxides and nitrides, a site's thermodynamic level in HSE06 moved by 0.05 eV in VASP at the same structures (root mean square), by 0.2 in a cell four times as large, and by 0.2 with 60% more starts, which moved a mean of six sites by 0.1. Most hardly moved, and a few by 1 eV or more. Those starts moved HSE06's vertical levels by 0.4 eV, and formation energies in both HSE06 and r²SCAN by 0.2, apart from two sites in Si₃N₄. Where we compared them, HSE06's gaps of such cells lay from about 1.5 eV under measured ones (SiO₂ and AlN) to about 1 over (Nb₂O₅), so whether a level near an edge is in a real film's gap isn't settled.", "check_against_measurements": "We found no measured level of an identified defect in an amorphous nitride. In HSE06, eleven vertical levels in amorphous oxides were 0.9 eV from measured absorption, photoemission and detrapping energies (root mean square), which misses our bar of 0.6, though an absorption also has the attraction that these leave out. The error in a change was 1.2 eV, against 2.1 for predicting none. HSE06's thermodynamic levels in two silicate glasses failed against redox potentials in melts: under 80% of pairs were in order, and changes were worse than predicting none. A melt compensates each charge and these cells don't, and the errors follow the defect's charge, by about 1 eV for each unit.", "definitions": "A level is the Fermi level at which two relaxed charges are equal in energy, whatever barrier lies between them. A vertical level keeps the atoms of its first charge, and has no attraction between electron and hole. Each method's edges are its own highest filled and lowest empty levels of the same cell with nothing added. They can be tail states, and they and the film's own traps can lie on the miscoordinated atoms that a fast quench leaves. U is the level at which a charge gains an electron less that at which it loses one. It is given only at sites where every carrier is on or beside the defect, so its mean needn't be the difference of the mean levels. A carrier counts as spread if under about half of it lies in a sphere of 15 atoms' volume. So small a cell can't hold a shallow, hydrogen-like state. A state with no unpaired electron is spin-restricted. Each method has its own state of each charge, which is the lowest that it found, except that one with a spread carrier has to be 0.7 eV lower to count, and one with a carrier trapped elsewhere 0.5 eV. Charges that weren't tried can be lower, as the film itself can trap further carriers. A bond is any contact within 0.45 Å of the covalent radii's sum that no third atom bridges at over 80°. Formation energies have the Fermi level at the method's own valence edge, and exchange atoms with F₂ molecules. They leave out what the glass itself gained, where undoing the defect shows a gain. An atom's spin or share is that in its Voronoi cell.", "charges_tried": ["0", "−1"], "site": "1 of 6", "place_angstrom": [0.44, 3.24, 9.48], "the_host_cells_atoms_by_number_of_bonds_in_r2scan": {"Al": {"3": 3, "4": 49, "5": 2}, "N": {"3": 2, "4": 51, "5": 1}}, "structure_before_relaxing_made_from_the_r2scan_host": {"lattice_angstrom": [[10.972, -0.127, -0.09], [-0.129, 10.337, -0.141], [-0.092, -0.14, 10.443]], "positions_angstrom": {"Al1": [5.47, 5.63, 4.34], "Al2": [7.01, 1.34, 4.86], "Al3": [6.74, 2.03, 1.72], "Al4": [10.19, 6.32, 4.29], "Al5": [3.84, 8.6, 9.27], "Al6": [10.75, 4.83, 9.37], "Al7": [0.8, 8.57, 9.4], "Al8": [9.38, 4.44, 1.67], "Al9": [1.65, 6.93, 5.14], "Al10": [2.84, 5.23, 2.66], "Al11": [7.05, 6.81, 0.55], "Al12": [7.99, 4.62, 7.83], "Al13": [0.64, 9.15, 3.95], "Al14": [5.4, 4.92, 1.94], "Al15": [9.89, 7.21, 7.39], "Al16": [7.62, 1.52, 7.86], "Al17": [5.3, 0.27, 7.46], "Al18": [8.82, 9.22, 3.79], "Al19": [3.38, 9.88, 4.87], "Al20": [5.1, 5.78, 8.97], "Al21": [0.51, 3.76, 3.93], "Al22": [2.85, 6.71, 0.05], "Al23": [0.71, 2.56, 0.64], "Al24": [5.67, 0.58, 10.02], "Al25": [2.01, 1.23, 3.03], "Al26": [10.78, 9.93, 0.9], "Al27": [3.81, 2.55, 0.87], "Al28": [4.61, 7.52, 6.63], "Al29": [10.83, 4.55, 6.49], "Al30": [7.0, 8.49, 8.48], "Al31": [8.34, 4.03, 4.35], "Al32": [1.98, 2.13, 6.27], "Al33": [9.34, 7.15, -0.18], "Al34": [4.79, 7.89, 2.25], "Al35": [5.08, 0.34, 2.57], "Al36": [6.36, 3.67, 9.68], "Al37": [7.57, 9.3, 1.2], "Al38": [2.52, 3.76, 8.76], "Al39": [2.58, 9.75, 1.14], "Al40": [0.64, 7.19, 1.79], "Al41": [4.37, 2.76, 3.86], "Al42": [7.81, 6.54, 2.83], "Al43": [3.14, 4.66, 5.68], "Al44": [10.6, 0.41, 8.47], "Al45": [9.1, 2.41, 10.29], "Al46": [0.74, 9.64, 6.51], "Al47": [8.67, 9.6, 6.28], "Al48": [2.26, 6.15, 7.94], "Al49": [7.73, 6.75, 5.73], "Al50": [2.4, 0.83, 9.16], "Al51": [5.85, 8.85, 4.79], "Al52": [9.99, 1.54, 5.62], "Al53": [9.47, 1.6, 2.7], "Al54": [5.18, 3.38, 6.76], "N55": [8.71, 6.1, 1.23], "N56": [3.77, 8.3, 0.71], "N57": [3.51, 0.99, 1.84], "N58": [4.13, 0.13, 9.01], "N59": [1.88, 8.89, 5.3], "N60": [8.19, 7.98, 7.05], "N61": [5.94, 7.04, 5.39], "N62": [6.19, 1.79, 6.59], "N63": [10.28, 0.98, 10.23], "N64": [6.8, 0.02, 8.61], "N65": [6.06, 4.54, 7.99], "N66": [1.33, 0.89, 7.56], "N67": [0.32, 3.02, 5.7], "N68": [9.24, 0.91, 7.22], "N69": [8.5, 4.9, 6.07], "N70": [7.76, 8.08, 10.09], "N71": [6.0, 5.39, 0.2], "N72": [1.4, 10.07, 10.19], "N73": [8.68, 7.36, 4.2], "N74": [1.93, 4.93, 4.28], "N75": [0.96, 4.72, 8.14], "N76": [0.52, 7.38, 3.55], "N77": [1.17, 9.91, 2.4], "N78": [2.24, 7.64, 8.94], "N79": [10.5, 3.85, 0.26], "N80": [7.4, 9.87, 4.85], "N81": [2.93, 1.44, 4.68], "N82": [0.0, 6.48, 6.11], "N83": [4.41, 6.22, 2.89], "N84": [2.27, 2.5, 10.09], "N85": [6.92, 4.95, 3.31], "N86": [10.84, 8.04, 0.34], "N87": [8.68, 2.14, 4.41], "N88": [3.38, 5.31, 9.24], "N89": [8.44, 2.71, 1.56], "N90": [4.63, 9.35, 6.15], "N91": [3.94, 3.73, 2.26], "N92": [9.92, 4.64, 3.47], "N93": [5.26, 7.59, 8.43], "N94": [9.4, 5.9, 8.72], "N95": [4.79, 4.11, 5.09], "N96": [5.9, 1.79, 3.42], "N97": [3.23, 3.27, 7.09], "N98": [8.01, 3.02, 8.94], "N99": [3.1, 6.41, 6.32], "N100": [10.26, 9.9, 5.0], "N101": [9.12, 10.03, 2.12], "N102": [0.51, 2.34, 2.6], "N103": [4.54, 9.26, 3.49], "N104": [6.39, 0.22, 1.23], "N105": [1.79, 5.93, 1.28], "N106": [6.67, 7.82, 2.07], "N107": [5.6, 2.51, 0.18], "N108": [10.71, 8.84, 7.85], "F109": [0.44, 3.24, 9.48]}}, "gap_in_hse06_ev": 3.72, "gap_in_r2scan_ev": 2.96, "levels": [{"charges": "0/−1", "above_valence_edge_in_hse06_ev": 1.01, "below_conduction_edge_in_hse06_ev": 2.72, "above_valence_edge_in_r2scan_ev": 0.45, "notes_on_hse06": ["Here the spin changes on the atoms beside the F, and hardly on the F itself."]}], "vertical_levels": [{"from_charge": "0", "to_charge": "−1", "above_valence_edge_in_hse06_ev": 2.0, "below_conduction_edge_in_hse06_ev": 1.72}], "states_in_hse06": [{"charge": "0", "unpaired_electrons": 1, "carriers": "on or beside the defect", "lowest_of_the_charges_tried_at_fermi_levels": "below 1.01 eV", "formation_energy_in_hse06_ev": -3.33, "formation_energy_in_r2scan_ev": -3.6, "bonds_of_the_added_F": "Al at 1.80, Al at 1.94, Al at 2.22 Å", "atoms_with_most_spin": [{"atom": "N69", "spin": 0.83, "from_the_added_atom_angstrom": 2.6, "bonds": "Al at 1.94, Al at 1.94, Al at 1.99 Å"}], "unpaired_electrons_tried_in_either_method": [1], "starts": {"HSE06": 1, "r²SCAN": 13}, "largest_force_ev_per_angstrom": 0.022, "relaxed_positions_of_atoms_that_moved_over_0.15_angstrom": {"Al6": [10.66, 4.72, 9.2], "Al29": [11.14, 4.4, 6.52], "Al49": [7.64, 6.88, 5.69], "N67": [0.43, 2.94, 5.63], "N69": [8.06, 5.0, 5.95], "N75": [1.1, 4.77, 8.18], "N82": [-0.14, 6.32, 6.11], "F109": [-1.22, 3.84, 7.53]}}, {"charge": "−1", "unpaired_electrons": 0, "lowest_of_the_charges_tried_at_fermi_levels": "above 1.01 eV", "formation_energy_in_hse06_ev": -2.33, "formation_energy_in_r2scan_ev": -3.15, "correction_included_in_hse06_ev": 0.1, "bonds_of_the_added_F": "Al at 1.82, Al at 1.98, Al at 2.07 Å", "unpaired_electrons_tried_in_either_method": [0], "starts": {"HSE06": 1, "r²SCAN": 8}, "largest_force_ev_per_angstrom": 0.04, "relaxed_positions_of_atoms_that_moved_over_0.15_angstrom": {"Al6": [10.6, 4.66, 9.13], "Al29": [11.1, 4.43, 6.52], "N69": [8.16, 4.99, 5.95], "N75": [1.11, 4.79, 8.17], "F109": [-1.12, 3.78, 7.68]}}]}